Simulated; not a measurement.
{"formula": "PtSe2", "space_group": "R-3m", "property": "lattice thermal conductivity", "of": {"temperature_K": 600}, "method": {"name": "the phonons' Boltzmann equation with three-phonon, four-phonon and isotope scattering, and wave-like tunnelling between branches, on forces from r²SCAN+rVV10", "program": "The DFT code, phono3py 4.13 and FourPhonon 1.3, with our own scripts for the force constants", "known_error": "In our test of r²SCAN+rVV10 near 300 K on 14 crystals of layers or chains, and none of molecules, it was typically a factor of 1.4 from the measured value, and mostly too high."}, "notes": ["The conductivity is a mean over directions, for the perfect lattice as it is at 0 K, whether or not that survives to this temperature.", "The force constants were fitted to the forces in 124 randomly displaced supercells, without the long-range forces of Born charges, for which the crystal's gap in r²SCAN+rVV10 is too narrow.", "Across weak bonds the value is the least sure: in three layered crystals, other random supercells moved it by 11 to 24%, and the ratio of the best direction to the worst by up to 37%.", "The strongest bonds set the cubic forces' share, which says little of a loosely held atom.", "The carriers' medians are weighted by the heat that each mode carries, and that of the free path needn't be the product of the other two. These medians follow whichever modes still carry the heat, so more scattering can raise them.", "The carriers' speed along a direction is only its part that way, and the figures that name no direction are of the mean.", "Branches are counted from the lowest at each wavevector.", "The phonons' mesh has 2,025 wavevectors, and a listed mode's share of the heat is that of all its equivalent wavevectors together. The modes nearest Γ also stand for the longer waves that the mesh misses, so their shares, and those of the lowest frequencies, depend on the mesh.", "The grains' walls are taken to scatter every phonon.", "Wavevectors q are in the reciprocal axes of the conventional cell.", "The values leave out spin–orbit coupling."], "caution": "The crystal's structure or ground state is in some doubt; see the notes after the results.", "values": {"conductivity_W_per_m_K": 19, "conductivity_by_axis_W_per_m_K": {"a": 28, "b": 28, "c": 0.5}, "isotopically_pure_conductivity_W_per_m_K": 19, "conductivity_in_100_nm_grains_W_per_m_K": 12, "lattice_thermal_diffusivity_mm2_per_s": 10, "isochoric_heat_capacity_MJ_per_m3_K": 1.86, "heat_carriers": {"median_free_path_nm": 51, "median_speed_km_per_s": 2.4, "median_lifetime_ps": 16, "percent_of_heat_capacity_that_carries_half_the_heat": 5.9}, "heat_carriers_along_the_best_direction": {"median_speed_km_per_s": 2.1, "median_lifetime_ps": 16, "percent_of_heat_capacity_that_carries_half_the_heat": 3.8}, "heat_carriers_along_the_worst_direction": {"median_speed_km_per_s": 0.7, "median_lifetime_ps": 32, "percent_of_heat_capacity_that_carries_half_the_heat": 0.18}, "frequency_below_which_heat_is_carried_cm-1": {"50%": 72, "90%": 124}, "percent_of_heat_by_frequency_cm-1": {"0 to 20": 8, "20 to 40": 13, "40 to 60": 18, "60 to 80": 23, "80 to 100": 17, "100 to 120": 9, "120 to 140": 6, "140 to 160": 3, "over 160": 3}, "percent_of_heat_by_branch": {"1": 11, "2": 16, "3": 25, "4": 14, "5": 17, "6": 15, "7 to 18": 3}, "modes_that_carry_the_most_heat": [{"branch": 2, "at": "q = (1/15, 0, 0)", "equivalent_wavevectors": 6, "frequency_cm-1": 17, "speed_km_per_s": 2.4, "lifetime_ps": 230, "percent_of_heat": 2.0}, {"branch": 2, "at": "q = (1/15, 0, 1/3)", "equivalent_wavevectors": 6, "frequency_cm-1": 17, "speed_km_per_s": 2.4, "lifetime_ps": 260, "percent_of_heat": 1.7}, {"branch": 3, "at": "q = (1/15, 0, 0)", "equivalent_wavevectors": 6, "frequency_cm-1": 29, "speed_km_per_s": 3.8, "lifetime_ps": 80, "percent_of_heat": 1.6}, {"branch": 3, "at": "q = (0, 1/15, 1/3)", "equivalent_wavevectors": 6, "frequency_cm-1": 29, "speed_km_per_s": 3.7, "lifetime_ps": 76, "percent_of_heat": 1.2}, {"branch": 3, "at": "q = (1/15, 0, 1/3)", "equivalent_wavevectors": 6, "frequency_cm-1": 29, "speed_km_per_s": 3.5, "lifetime_ps": 62, "percent_of_heat": 0.9}, {"branch": 2, "at": "q = (0, 1/15, 1/3)", "equivalent_wavevectors": 6, "frequency_cm-1": 18, "speed_km_per_s": 2.4, "lifetime_ps": 130, "percent_of_heat": 0.9}, {"branch": 5, "at": "q = (1/15, 1/15, 1/3)", "equivalent_wavevectors": 12, "frequency_cm-1": 51, "speed_km_per_s": 3.9, "lifetime_ps": 29, "percent_of_heat": 0.8}, {"branch": 2, "at": "q = (1/15, 0, 2/3)", "equivalent_wavevectors": 6, "frequency_cm-1": 17, "speed_km_per_s": 2.2, "lifetime_ps": 170, "percent_of_heat": 0.7}], "heat_capacity_weighted_anharmonic_linewidth_percent_of_frequency": 0.74, "cubic_forces_at_classical_thermal_displacements_percent_of_harmonic": 20, "four_phonon_percent_of_heat_carrying_phonons_scattering": 10, "tunnelling_percent_of_conductivity": 0}, "structure": {"cell": {"a": 3.708, "c": 33.216}, "sites": [["Pt", "6c", 0, 0, 0.0804], ["Se", "6c", 0, 0, 0.2132], ["Se", "6c", 0, 0, 0.3745]], "relaxed_in": "r²SCAN+rVV10", "starting_structure": "a calculated one from the Open Quantum Materials Database"}, "ground_state": {"method": "r²SCAN+rVV10", "program": "dft", "energy_above_hull_meV_per_atom": 5, "magnetic_order": "none"}, "notes_on_the_results": {"notes": ["The conductivity would be 19% higher without four-phonon scattering, and 25% lower in the relaxation-time approximation.", "Our own correction for the longest sound waves, which phono3py's mesh samples poorly, gives 4% of the conductivity.", "A separate calculation of its harmonic spectrum, by frozen waves, found no imaginary mode at its own wavevectors.", "The remaining notes are on the crystal's structure and ground state.", "The crystal lies 5 meV per atom above another structure of this formula, a measured one (COD 1539198) in space group P-3m1.", "In r²SCAN+rVV10, a gap as narrow as this crystal's is often half the real one, or less."]}, "run_times": {"this_property": ["Drawing of randomly displaced supercells: 1 s on 4 vCPUs (Intel Xeon).", "r²SCAN+rVV10 single point, 128 runs: from 10 s (18 atoms, 42 k-points) to 43 s (24 atoms, 56 k-points) on 16 vCPUs, summing to 45 min.", "phono3py and FourPhonon, phonon Boltzmann transport with three-phonon scattering and randomly sampled four-phonon processes, after a fit of force constants to given forces (6 atoms, 2,025 three-phonon q-points): 5.7 min on 16 vCPUs (AMD EPYC).", "Together these used 13 vCPU-hours."]}}